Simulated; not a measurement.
{"formula": "Sr2AuAs", "space_group": "Fm-3m", "property": "Seebeck coefficient against doping and temperature", "of": {"carriers": "holes"}, "method": {"name": "Boltzmann equation at a constant relaxation time, on r²SCAN's bands with spin–orbit coupling and without rVV10", "program": "The DFT code and BoltzTraP2 26.3.1", "known_error": "In our tests on 18 doped crystals with gaps under 1 eV in r²SCAN, it missed 76 measured coefficients by 24 μV/K in the median, and nine in ten by under 100."}, "notes": ["BoltzTraP2 interpolated the bands from 350 k-points that symmetry leaves distinct, and misses further points near the edges by about 1 meV.", "Each mass is that of one parabolic band with as many holes and the same conductivity or Seebeck coefficient. Those are of the holes alone, and count the undoped crystal's own among them.", "While one sign of carrier conducts, the coefficient depends on how the relaxation time changes with energy, and not on its length. The second set of values has scattering in proportion to the density of states, which in doped crystals missed measurements by more, nearly always falling short, and sometimes had the wrong sign.", "Doping only moves the Fermi level in the static crystal's bands, which is crude at 10²¹ per cm³. Phonon drag and polarons are left out, and whether the crystal can be so doped or so heated isn't calculated."], "caution": "Some of these results are doubtful; see the notes after them.", "structure": {"cell": {"a": 7.561}, "sites": [["Sr", "8c", 0.25, 0.25, 0.25], ["Au", "4a", 0, 0, 0], ["As", "4b", 0.5, 0.5, 0.5]], "relaxed_in": "r²SCAN+rVV10", "starting_structure": "a calculated one from the Materials Project"}, "values": {"net_doping_per_cm3": [1e+18, 1e+19, 1e+20, 1e+21], "seebeck_coefficient_microvolt_per_K": {"300 K": [465, 271, 111, 59], "600 K": [553, 386, 208, 101], "900 K": [36, 391, 278, 131]}, "seebeck_coefficient_with_scattering_by_density_of_states_microvolt_per_K": {"300 K": [405, 213, 57, 17], "600 K": [482, 303, 122, 42], "900 K": [114, 322, 181, 72]}, "conductivity_over_relaxation_time_1e18_per_ohm_m_s": {"300 K": [0.14, 1.4, 12, 83], "600 K": [0.12, 1.1, 10, 82], "900 K": [0.52, 1.1, 9.4, 79]}, "undoped_seebeck_coefficient_microvolt_per_K": {"600 K": -112, "900 K": -69}, "undoped_seebeck_coefficient_with_scattering_by_density_of_states_microvolt_per_K": {"600 K": 50, "900 K": 32}, "undoped_conductivity_over_relaxation_time_1e18_per_ohm_m_s": {"600 K": 0.032, "900 K": 0.52}, "undoped_carriers_of_each_sign_per_cm3": {"600 K": 1.2e+17, "900 K": 2.4e+18}, "fermi_level_below_the_valence_band_top_eV": {"300 K": [-0.08, -0.01, 0.08, 0.27], "600 K": [-0.22, -0.1, 0.04, 0.26], "900 K": [-0.31, -0.21, -0.02, 0.23]}, "conductivity_mass_in_electron_masses": {"300 K": [0.2, 0.2, 0.24, 0.34], "600 K": [0.25, 0.25, 0.27, 0.35], "900 K": [0.29, 0.29, 0.3, 0.36]}, "seebeck_mass_in_electron_masses": {"300 K": [0.8, 0.81, 0.88, 2.0], "600 K": [1.0, 1.0, 1.1, 1.8], "900 K": [1.3, 1.3, 1.3, 1.7]}, "highest_power_factor_over_relaxation_time_1e10_W_per_m_K2_s": {"300 K": 28, "600 K": 83, "900 K": 130}, "doping_at_that_power_factor_per_cm3": {"300 K": 1e+21, "600 K": 1e+21, "900 K": 1e+21}, "seebeck_coefficient_at_that_power_factor_microvolt_per_K": {"300 K": 59, "600 K": 101, "900 K": 131}, "with_a_coefficient_of_at_least_100_microvolt_per_K": {"highest_power_factor_over_relaxation_time_1e10_W_per_m_K2_s": {"300 K": 15}, "doping_at_that_power_factor_per_cm3": {"300 K": 7e+19}, "seebeck_coefficient_at_that_power_factor_microvolt_per_K": {"300 K": 134}}, "gap_of_these_bands_eV": 0.68}, "ground_state": {"method": "r²SCAN+rVV10", "program": "dft", "energy_above_hull_meV_per_atom": 37, "magnetic_order": "none"}, "notes_on_the_results": {"notes": ["The undoped crystal's own electrons and holes change the coefficient by 10 μV/K or more up to 10¹⁸ per cm³ at 600 K and up to 10¹⁹ at 900 K, and the second set's often at heavier doping and lower temperature too. Those values hang on the gap, and on giving electrons and holes the same relaxation time. r²SCAN usually makes a gap too narrow. HSE06 gives these bands a gap of 0.72 eV.", "The bands have a gap of 0.68 eV, against a gap of 0.74 eV without spin–orbit coupling.", "Within 0.3 eV of their top, the valence bands have maxima at L (4 valleys). Valleys with a barrier of under 15 meV between them count as one.", "The undoped values hang on the gap, and the coefficient above all on the assumption that electrons and holes have the same relaxation time. At 600 and 900 K the two sets disagree even in its sign, so the bands alone don't settle it. At 300 K the gap is too wide for the sums to give them.", "The highest power factor is sought among the dopings of 10¹⁷ to 10²¹ per cm³ that give the coefficient the carriers' own sign, and leave the Fermi level within 0.5 eV of the gap. At 300, 600 and 900 K it is still rising at one of those limits. At 300 K its coefficient is under 100 μV/K in size, so the carriers' own conduction of heat would leave a poor thermoelectric.", "The remaining notes are on the crystal's structure and ground state.", "At its size, the gap in r²SCAN+rVV10 is typically 20 to 40% too narrow, by our tests, and can be under half the real one."]}, "run_times": {"this_property": ["r²SCAN single point, 2 runs (4 atoms): 5 s (7×7×7 k-mesh) and 7 s (5×5×5 k-mesh) on 4 vCPUs (AMD EPYC).", "r²SCAN single point with band energies, 4 runs (4 atoms, 6×6×6 k-mesh): from 7 s (bands at 26 k-points) to 9 s (bands at 47 k-points) on 4 vCPUs (AMD EPYC), summing to 32 s.", "r²SCAN+SOC single point with band energies (4 atoms, 6×6×6 k-mesh, bands at 20 k-points): 16 s on 4 vCPUs (Intel Xeon).", "r²SCAN+SOC single point with band energies, 3 runs (4 atoms, 6×6×6 k-mesh): from 8 s (bands at 156 k-points) to 11 s (bands at 123 k-points) on 16 vCPUs, summing to 29 s.", "BoltzTraP2, band interpolation and Boltzmann transport (4 atoms, 6 bands, 350 irreducible k-points): 15 s on 4 vCPUs (AMD EPYC).", "BoltzTraP2, band interpolation and search for valleys (4 atoms, 6 bands, 350 irreducible k-points): 13 s on 4 vCPUs (AMD EPYC).", "Together these used 14 vCPU-minutes."]}}